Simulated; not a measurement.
{"formula": "CsGaSnTe3", "space_group": "Cmcm", "property": "orbital make-up of the electronic states", "method": {"name": "r²SCAN+rVV10, with Löwdin's projections of the states", "program": "our DFT code", "known_error": "In our tests on 61 crystals, our DFT code and VASP agreed within 0.05 eV on a centre and 1 point on a share nine times in ten, but another choice of orbitals often changes a share by 10 to 60% of itself, and typically moves a centre by 0.1 eV, or by 0.3 for an early metal's d and 0.7 for a metal's p."}, "notes": ["Our DFT code projects the states on free atoms' orbitals, made orthogonal by Löwdin's method, and our own script averages over energy, so counts and shares are approximate.", "A shell's centre is the mean energy of the middle 80% of its filled states, over all its element's atoms, and its marks are the means around their 10% and 90% points. Its count includes its share of the bonds, so a formally empty shell has one too.", "Energies are from the Fermi level, and states are counted down to −17 eV. A shell may have gaps between its marks, so its centre is a mean and needn't be a level. Weight in a distant band can pull a mark far out, and the centre too.", "Densities of states are of both spins, and are converged to about 5%, except beside narrow peaks and in dips. Those at the Fermi level are averaged over about 0.1 eV, so beside a steep edge they take in its tail.", "The empty d shell of Cs isn't projected on, though those of Ca, Sr and Ba are. So the other atoms' figures take in part of that weight, and can read up to about a fifth higher than they would beside one of those three.", "The rest of the states lies in shells that aren't named, such as most elements' outer s, or in no orbital, as between the atoms. Most metals' empty p shells aren't projected on, so their neighbours' counts and shares take in part of that weight.", "These states are calculated without spin–orbit coupling, which would split Cs 5p, Sn 5p and Te 5p."], "values": {"filled_shells": {"Cs 5p": {"electrons_per_atom": 6.0, "centre_eV": -9.38, "lower_mark_eV": -9.6, "upper_mark_eV": -9.3}, "Ga 4s": {"electrons_per_atom": 1.2, "centre_eV": -7.31, "lower_mark_eV": -12.3, "upper_mark_eV": -4.5}, "Ga 4p": {"electrons_per_atom": 1.9, "centre_eV": null, "lower_mark_eV": null, "upper_mark_eV": -2.1}, "Sn 5s": {"electrons_per_atom": 1.9, "centre_eV": -5.94, "lower_mark_eV": -9.2, "upper_mark_eV": -0.7}, "Sn 5p": {"electrons_per_atom": 1.9, "centre_eV": null, "lower_mark_eV": null, "upper_mark_eV": -1.8}, "Te 5s": {"electrons_per_atom": 1.7, "centre_eV": -11.31, "lower_mark_eV": -12.5, "upper_mark_eV": -7.4}, "Te 5p": {"electrons_per_atom": 4.5, "centre_eV": -2.72, "lower_mark_eV": -5.7, "upper_mark_eV": -1.2}}, "states_at_the_fermi_level_per_eV_per_atom": 0.056, "mean_states_per_eV_per_atom_in_ranges_from_the_fermi_level": {"−1.5 to 0 eV": 0.28, "−0.3 to 0 eV": 0.12, "0 to 0.3 eV": 0.031, "0 to 1.5 eV": 0.2}, "shares_at_the_fermi_level_percent": {"Te 5p": 49, "Sn 5s": 20, "Sn 5p": 11, "Ga 4s": 10, "Ga 4p": 5, "the rest": 4}, "states_at_the_fermi_level_per_eV_per_atom_of_its_element": {"Ga 4s": 0.035, "Ga 4p": 0.017, "Sn 5s": 0.067, "Sn 5p": 0.038, "Te 5s": 0.0, "Te 5p": 0.056}}, "structure": {"cell": {"a": 4.457, "b": 16.678, "c": 11.849}, "sites": [["Cs", "4c", 0, 0.2616, 0.25], ["Ga", "4c", 0, 0.5475, 0.25], ["Sn", "4a", 0, 0, 0], ["Te", "4c", 0, 0.9499, 0.25], ["Te", "8f", 0, 0.3729, 0.5608]], "relaxed_in": "r²SCAN+rVV10", "starting_structure": "a calculated one from the Open Quantum Materials Database"}, "ground_state": {"method": "r²SCAN+rVV10", "program": "our DFT code", "energy_above_hull_meV_per_atom": 30, "magnetic_order": "none"}, "notes_on_the_results": {"notes": ["Part of Ga 4p lies far down, among the s bands, which pull its lower mark down to −11.7 eV, and can pull its centre too, which comes out at −5.48 eV, so neither is given as a value.", "Part of Sn 5p lies far down, among the s bands, which pull its lower mark down to −11.2 eV, and can pull its centre too, which comes out at −4.07 eV, so neither is given as a value.", "Within 1.5 eV of the Fermi level the density of states, per eV and atom and averaged over about 0.1 eV, is highest (0.55) at the lower end of that range. Within 1.5 eV of the Fermi level it is lowest (0.029) at +0.15 eV."]}, "run_times": {"this_property": ["Our DFT code, r²SCAN+rVV10 single point with density of states (12 atoms, 192 k-points, 1,350-point k-mesh for the density of states): 2.1 min on 16 vCPUs (Intel Xeon)."]}}